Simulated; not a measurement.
{"formula": "Sr4Ca3", "space_group": "Immm", "property": "orbital make-up of the electronic states", "method": {"name": "r²SCAN, with Löwdin's projections of the states", "program": "our DFT code", "known_error": "In our tests on 61 crystals, our DFT code and VASP agreed within 0.05 eV on a centre and 1 point on a share nine times in ten, but another choice of orbitals often changes a share by 10 to 60% of itself, and typically moves a centre by 0.1 eV, or by 0.3 for an early metal's d and 0.7 for a metal's p."}, "notes": ["Our DFT code projects the states on free atoms' orbitals, made orthogonal by Löwdin's method, and our own script averages over energy, so counts and shares are approximate.", "Densities of states are of both spins, and are converged to about 5%, except beside narrow peaks and in dips. Those at the Fermi level are averaged over about 0.1 eV, so beside a steep edge they take in its tail.", "The rest of the states lies in shells that aren't named, such as most elements' outer s, or in no orbital, as between the atoms. Most metals' empty p shells aren't projected on, so their neighbours' counts and shares take in part of that weight.", "The empty d shells of Sr and Ca are projected on for the shares, and not for the counts.", "The d shells of Sr and Ca are wide enough to take in part of the neighbours' states, so their weight at the Fermi level can be too high."], "caution": "The crystal's structure or ground state is in some doubt; see the notes after the results.", "values": {"states_at_the_fermi_level_per_eV_per_atom": 0.44, "mean_states_per_eV_per_atom_in_ranges_from_the_fermi_level": {"−1.5 to 0 eV": 0.86, "−0.3 to 0 eV": 0.91, "0 to 0.3 eV": 0.53, "0 to 1.5 eV": 1.46}, "shares_at_the_fermi_level_percent": {"Sr 4d": 52, "Ca 3d": 20, "the rest": 28}, "states_at_the_fermi_level_per_eV_per_atom_of_its_element": {"Sr 4d": 0.4, "Ca 3d": 0.21}}, "structure": {"cell": {"a": 4.589, "b": 4.686, "c": 32.568}, "sites": [["Sr", "4i", 0, 0, 0.2895], ["Sr", "4i", 0, 0, 0.4298], ["Ca", "2a", 0, 0, 0], ["Ca", "4i", 0, 0, 0.1403]], "relaxed_in": "r²SCAN", "starting_structure": "a calculated one from the Alexandria database"}, "ground_state": {"method": "r²SCAN", "program": "our DFT code", "energy_above_hull_meV_per_atom": 10, "magnetic_order": "none"}, "notes_on_the_results": {"notes": ["This analysis names no shell of its elements.", "Within 1.5 eV of the Fermi level the density of states, per eV and atom and averaged over about 0.1 eV, is highest (1.97) at the upper end of that range. Within 1.5 eV of the Fermi level it is lowest (0.37) at +0.05 eV.", "The remaining notes are on the crystal's structure and ground state.", "The crystal's relaxation moved far from the starting structure.", "The crystal's structure is within 0.1 Å of space group I4/mmm.", "No moments are counted, by the atomic spheres and the net moment, but the run that gives the ground state's energy is spin-polarised, which the real crystal may not be. Its spin density's absolute value adds up to 0.45 μB per atom. Other results here may be for a state without spin."]}, "run_times": {"this_property": ["Our DFT code, r²SCAN single point with density of states (7 atoms, 8×8×8 k-mesh, 15×15×15 k-mesh for the density of states, spin-polarised): 11 min on 16 vCPUs (AMD EPYC)."]}}